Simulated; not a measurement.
{"formula": "SrCaBi4", "space_group": "Pm", "property": "relaxed structure and formation energy", "method": {"name": "r²SCAN+rVV10", "program": "dft"}, "notes": ["A learned potential took the relaxation's first steps, and DFT finished it. No distortion of lower symmetry was looked for, except any that an order of spins or orbitals brings, so the crystal may be unstable against one.", "The values with spin–orbit coupling rest on a further run, with no atom moved. All the others leave it out.", "The hull is built from a list of measured and predicted phases of these elements, in the same method. Most of those were relaxed by a learned potential and then loosely by DFT, which in a few left the potential's cell as it was.", "Without spin–orbit coupling, which lowers free atoms of Tl, Pb, Bi and Po, the cohesive energy is too high.", "A label such as Bi1 counts that element's sites, in the structure's order.", "The crystal's structure is within 0.1 Å of space group Amm2.", "The formation energy is relative to fcc Sr (ferromagnetic in r²SCAN+rVV10, unlike the real metal; the moments lower that metal by about 8 meV per Sr atom), fcc Ca and rhombohedral Bi."], "values": {"formation_energy_eV_per_atom": -0.68, "energy_above_hull_meV_per_atom": 4, "cohesive_energy_eV_per_atom": 3.07, "band_gap_eV": 0.0, "states_at_fermi_level_per_eV_per_atom": null, "unenhanced_sommerfeld_coefficient_mJ_per_K2_per_mol_of_atoms": null, "density_g_per_cm3": 8.34, "volume_Å3_per_atom": 31.97, "magnetic_order": "none", "formation_energy_with_spin_orbit_eV_per_atom": -0.678, "band_gap_with_spin_orbit_eV": 0.0, "states_at_fermi_level_with_spin_orbit_per_eV_per_atom": null, "dimensions_of_bonding": 3, "is_polar": true, "nearest_neighbours_Å": {"Bi–Bi": 3.14, "Ca–Bi": 3.36, "Sr–Bi": 3.41}, "neighbours": {"Sr": "10 Bi at 3.41 to 3.84 Å", "Ca": "10 Bi at 3.36 to 3.68 Å", "Bi1": "4 Bi (2 at 3.28 and 2 at 3.36 Å), 2 Ca at 3.48 Å and 2 Sr at 3.50 and 3.51 Å", "Bi2": "2 Bi at 3.14 Å, 4 Ca (2 at 3.36 and 2 at 3.37 Å) and 2 Sr at 3.83 and 3.84 Å [2 more Bi at 3.75 Å]", "Bi3": "2 Bi at 3.14 Å, 4 Sr at 3.41 Å and 2 Ca at 3.67 and 3.68 Å", "Bi4": "4 Bi (2 at 3.28 and 2 at 3.36 Å), 2 Ca at 3.39 and 3.40 Å and 2 Sr at 3.60 Å"}, "lowest_mixture_of_other_formulas": [{"formula": "CaBi2", "space_group": "Cmcm", "share_of_atoms": 0.5, "formation_energy_eV_per_atom": -0.641, "structure_is_from": "the Materials Project"}, {"formula": "SrBi2", "space_group": "P2_1/m", "share_of_atoms": 0.5, "formation_energy_eV_per_atom": -0.726, "structure_is_by_analogy": true}], "energy_above_that_mixture_meV_per_atom": 4}, "structure": {"cell": {"a": 4.824, "b": 4.535, "c": 9.086, "beta": 105.2}, "sites": [["Sr", "1a", 0, 0, 0], ["Ca", "1b", 0.2003, 0.5, 0.4083], ["Bi", "1a", 0.3582, 0, 0.7098], ["Bi", "1a", 0.6661, 0, 0.3396], ["Bi", "1b", 0.546, 0.5, 0.0925], ["Bi", "1b", 0.8332, 0.5, 0.6808]], "relaxed_in": "r²SCAN+rVV10", "before_relaxation": {"source": "a guess, made by putting other elements into another crystal's structure, and relaxing or resizing it with learned potentials", "space_group": "Pm", "cell": {"a": 4.857, "b": 4.548, "c": 9.213, "beta": 105.02}, "sites": [["Sr", "1a", 0, 0, 0], ["Ca", "1b", 0.1884, 0.5, 0.4057], ["Bi", "1a", 0.3607, 0, 0.7119], ["Bi", "1a", 0.6544, 0, 0.3343], ["Bi", "1b", 0.5434, 0.5, 0.0899], ["Bi", "1b", 0.8155, 0.5, 0.6795]]}}, "notes_on_the_results": {"notes": ["No lower state came from starting with parallel or opposed spins.", "Its electrons could fill whole bands, but these overlap the next by at least 1.19 eV.", "No value is given for the states at the Fermi level or the Sommerfeld coefficient, since the k-mesh may be too coarse for them."], "on_the_method": {"known_error": "On compounds with a large volume per atom in our tests, it missed measured formation enthalpies by 0.06 eV per atom and volumes by 1.7% on average. Its competing phases and elements may have used any of our builds. Put on one zero, their energies agreed within 0.13 meV per atom in nine of ten, but about one magnetic run in fifty ended in another state."}}, "run_times": {"relaxation_and_ground_state": ["The learned potential PET-MAD, first guess at the structure, which DFT may not use (6 atoms): 13 s on 4 vCPUs (AMD EPYC).", "r²SCAN+rVV10 single point, 6 runs (6 atoms): from 13 s (168 k-points, light settings) to 16 s (48 k-points, spin-polarised) on 4 vCPUs (AMD EPYC), summing to 83 s.", "r²SCAN+rVV10 single point, 7 runs (spin-polarised, light settings): from 9 s (6 atoms, 168 k-points) to 14 s (12 atoms, 96 k-points) on 16 vCPUs (AMD EPYC), summing to 85 s.", "r²SCAN+rVV10 relaxation, 2 runs (6 atoms, 9 steps): 17 s (196 k-points) and 39 s (480 k-points) on 16 vCPUs (AMD EPYC).", "r²SCAN+rVV10 single point with band energies (6 atoms, 240 k-points, bands at 326 k-points): 15 s on 16 vCPUs (AMD EPYC).", "r²SCAN+rVV10 single point with density of states (6 atoms, 96 k-points, 768-point k-mesh for the density of states): 10 s on 16 vCPUs (AMD EPYC).", "r²SCAN+rVV10+SOC single point with density of states (6 atoms, 96 k-points, 768-point k-mesh for the density of states): 22 s on 16 vCPUs (AMD EPYC).", "Together these used 57 vCPU-minutes."]}}